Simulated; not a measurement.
{"formula": "Mg5Rh2", "space_group": "P6_3/mmc", "property": "Bader charges", "method": {"name": "r²SCAN, with Bader's analysis of the density", "program": "our DFT code", "known_error": "In our tests on over 100 crystals, our DFT code's and VASP's mean charges of an element differed by 0.01 e in the median, and by about 0.3 e at most, in perchlorates, where our DFT code's match a calculation with all the electrons."}, "notes": ["Sites are numbered by element in the order of the structure's list, and are given only where an element's atoms differ by 0.05 e or more.", "A Bader charge is not an oxidation state: in a salt it's usually smaller, and in an alloy it also counts how the atoms share the space.", "Our own script averages the atoms' charges, and gives any maximum of the density on a bond between two like atoms of a non-metal or metalloid to those atoms.", "Electrons between the atoms, as in an electride, count as an atom's unless the density has a maximum there."], "structure": {"cell": {"a": 8.567, "c": 7.968}, "sites": [["Mg", "2a", 0, 0, 0], ["Mg", "6h", 0.5405, 0.081, 0.25], ["Mg", "12k", 0.1911, 0.3822, 0.0643], ["Rh", "2c", "1/3", "2/3", 0.25], ["Rh", "6h", 0.8782, 0.7564, 0.25]], "relaxed_in": "r²SCAN", "starting_structure": "a measured one from the Crystallography Open Database"}, "values": {"mean_charges_e": {"Mg": 1.45, "Rh": -3.63}, "charges_of_unlike_sites_e": {"Mg1": 1.53, "Mg2": 1.42, "Mg3": 1.46}, "mean_basin_volumes_Å3": {"Mg": 7.4, "Rh": 44.9}}, "ground_state": {"method": "r²SCAN", "program": "our DFT code", "energy_above_hull_meV_per_atom": 8, "magnetic_order": "none"}, "run_times": {"this_property": ["Our DFT code, r²SCAN single point with Bader charges (28 atoms, 252 k-points): 27 s on 16 vCPUs (AMD EPYC)."]}}